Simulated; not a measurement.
{"material": "amorphous SiO₂/largely crystalline HfO₂ with an oxide layer of 75% Lu and 25% Ba", "family": "dipole layers between amorphous silica and largely crystalline hafnia", "design": {"dopant": "Lu", "codopant": "Ba", "share": 25}, "added_cations_1e14_per_cm2": {"Ba": 1.81, "Lu": 5.44}, "method": "Learned potentials made this structure. NEP89 quenched the two films, and PET-MAD relaxed them, and then, with every mass set to 25 u, melted the middle of the stack at 5000 K, held it at 3200 K for 4.5 ps, cooled it to 1400 K in 9 ps and then to 100 K, and relaxed it. r²SCAN at 500 eV (PAW, Γ point, dipole correction) then relaxed it for up to 12 steps, towards 0.12 eV/Å. Atoms tagged 0 stayed where the potentials put them, and those tagged 2 moved as one body. The undoped stacks' and crystalline oxides' values were calculated beforehand in the DFT code, with the same PAW files. A threshold shift is the vacuum step of a blank, which is the same stack with a layer of HfO₂, less this stack's.", "check_against_measurements": "This method missed its check: for six elements, differences between mean shifts were 0.32 V off, where 0.25 was allowed and predicting no change gives 0.44. That supports a large change's direction, and not its size. The other quantities are unchecked. No measured shift was compared for Ba. No measured shift was compared for Lu.", "limits": "There is no silicon channel, gate metal or fixed charge, and the layer was put at the interface by hand. The potentials have no explicit long-range electrostatics. PET-MAD's energies favour large dipoles more than r²SCAN's do, so it probably exaggerates differences between layers. The slab's free faces can set its gap. The melt's height is fixed by an assumed volume for each oxide, which the added thickness mostly repeats.", "note": "This is one small glass. Its step scatters from glass to glass by 0.6 to 1.2 V, depending on the layer, so only the mean of many is a prediction. A state's shares are as the DFT code divides it among the atoms, and another division would give other shares.", "zero_of_the_shifts": "The blank only adds HfO₂ to HfO₂, which should shift nothing, yet its vacuum step lies 0.26 ± 0.05 V from that of the stack with no layer, for an unknown cause. So the zero of these shifts is unsure by about that much, and those from the blank were mostly more negative than the measured ones.", "threshold_shift_of_all_cells_V": {"mean": -0.548, "standard_error": 0.073, "cells": 128, "mean_from_the_stack_with_no_layer": -0.284}, "r2SCAN": {"vacuum_step_hafnia_less_silica_eV": -1.191, "slab_gap_eV": 3.687, "highest_filled_state_shares": {"O": 0.9, "Si": 0.0, "Hf": 0.02, "Lu": 0.08, "Ba": 0.0}, "lowest_empty_state_shares": {"O": 0.39, "Si": 0.0, "Hf": 0.61, "Lu": 0.0, "Ba": 0.0}, "threshold_shift_V": -0.649, "largest_force_left_eV_per_angstrom": 0.084, "dopants": {"Ba": {"effective_coordination_number": 5.62, "oxygen_bond_angstrom": 2.731, "share_of_its_oxygens_on_Si": 0.58, "share_of_its_oxygens_on_Hf": 0.67}, "Lu": {"effective_coordination_number": 4.72, "oxygen_bond_angstrom": 2.159, "share_of_its_oxygens_on_Si": 0.39, "share_of_its_oxygens_on_Hf": 0.61}}, "Si_O_Si_bridges": 41, "oxygens_on_one_Si": 14, "O_O_bonds": 0}, "structure_from_the_learned_potentials": {"cell_angstrom": [10.5, 10.5, 29.0], "elements": "O Si O Si O O Si Si O Si O Si O O O O Si O O O O Si Si O O O Si O O O O O Si O O O O Si O O O O Si O O Si Si Si O O O Si O O Si O O O O O O Si Si O O O O O Si Si Si Si O Hf O O Hf O O O Hf Hf O O O Hf O Hf O Hf O O Hf O O O O Hf O O O O O Hf Hf O O Hf Hf O O Hf Hf O Hf O O Hf O O O O O O O O Hf O Hf O Hf O O O O O O Hf O O O Hf Hf Hf O O O O O Lu O O O Lu O Lu Lu O Ba Ba Lu Lu O", "tags": "0011100001111100010101111001100101010111011010111111001101100000000000111122222221121211112122221211111121212222222221211112222111221212111121111111111111111111111", "positions_angstrom": [[10.264, 2.8, 5.299], [2.263, 7.018, 6.843], [0.329, 7.768, 11.779], [10.114, 9.136, 11.308], [7.016, 4.406, 14.257], [3.798, 2.827, 8.088], [10.419, 5.594, 7.339], [8.931, 3.667, 5.808], [3.517, 6.931, 5.84], [7.626, 5.781, 11.034], [3.422, 10.121, 9.786], [4.542, 3.614, 9.345], [10.042, 3.81, 13.567], [1.41, 3.366, 11.771], [2.628, 7.058, 8.424], [5.298, 7.05, 7.664], [6.586, 6.3, 8.256], [9.411, 8.914, 9.85], [7.691, 7.498, 8.321], [8.948, 6.434, 10.399], [1.378, 5.684, 6.66], [2.491, 2.357, 11.154], [6.953, 6.047, 14.033], [8.84, 2.491, 9.656], [1.008, 10.045, 11.041], [4.754, 1.205, 6.147], [3.985, 2.627, 6.484], [5.912, 10.004, 10.853], [4.058, 3.913, 16.587], [5.816, 10.239, 8.117], [1.142, 0.468, 5.929], [7.199, 6.446, 12.424], [9.658, 3.0, 8.369], [3.135, 1.385, 12.239], [2.437, 2.69, 5.935], [2.164, 3.849, 14.294], [10.167, 6.987, 8.115], [4.087, 2.622, 17.611], [4.232, 5.218, 9.237], [4.706, 7.957, 9.814], [7.506, 3.908, 5.021], [3.797, 3.236, 10.722], [4.996, 9.586, 9.63], [3.308, 9.922, 7.239], [7.44, 1.823, 11.741], [5.055, 7.336, 6.077], [1.844, 0.012, 9.677], [9.069, 7.496, 9.172], [6.552, 5.83, 9.815], [7.805, 4.201, 11.346], [8.098, 6.709, 14.939], [1.733, 7.064, 12.187], [1.452, 8.335, 6.335], [1.031, 9.946, 8.336], [3.64, 6.725, 9.625], [6.106, 3.097, 9.596], [5.306, 8.948, 5.853], [2.725, 6.644, 10.955], [4.304, 1.345, 16.637], [5.923, 6.235, 5.211], [10.247, 4.506, 8.521], [1.723, 9.815, 6.914], [6.281, 4.722, 5.783], [6.855, 5.044, 7.272], [4.933, 3.802, 5.855], [8.547, 2.899, 7.19], [9.44, 5.187, 6.117], [0.447, 2.175, 7.784], [0.943, 2.064, 6.214], [4.836, 10.209, 6.812], [1.026, 4.143, 13.15], [7.477, 2.835, 10.488], [0.599, 10.28, 20.304], [9.259, 6.239, 19.866], [0.625, 6.271, 23.915], [0.62, 8.713, 23.977], [9.375, 2.325, 23.554], [2.371, 6.32, 21.957], [4.121, 6.27, 23.914], [2.372, 1.073, 21.972], [2.371, 7.566, 23.546], [2.167, 1.076, 19.826], [1.941, 5.226, 18.142], [9.371, 9.045, 22.164], [2.68, 7.955, 18.603], [5.874, 2.325, 23.554], [4.114, 0.288, 20.133], [4.05, 9.386, 18.365], [8.812, 1.765, 15.341], [0.595, 3.82, 18.623], [5.869, 6.324, 21.956], [7.034, 9.548, 14.72], [0.624, 4.908, 22.438], [2.372, 3.791, 22.157], [7.623, 8.713, 23.979], [0.622, 3.47, 23.973], [6.077, 10.412, 18.2], [9.372, 7.569, 23.547], [4.106, 9.927, 14.233], [7.504, 5.061, 20.344], [8.761, 8.605, 17.544], [5.365, 2.742, 18.608], [7.841, 2.277, 19.425], [5.903, 6.283, 19.877], [4.122, 10.16, 22.455], [5.23, 8.203, 19.544], [9.375, 6.321, 21.96], [5.445, 0.104, 15.459], [7.623, 10.161, 22.457], [5.874, 3.796, 22.159], [7.624, 1.028, 23.932], [2.373, 2.323, 23.555], [0.622, 10.16, 22.455], [9.376, 3.791, 22.155], [7.626, 4.907, 22.436], [0.626, 1.026, 23.931], [4.12, 8.711, 23.975], [0.057, 1.241, 15.966], [4.124, 1.025, 23.93], [2.291, 10.455, 18.183], [4.057, 5.483, 20.195], [2.75, 2.618, 18.579], [1.171, 1.074, 14.405], [5.873, 9.049, 22.167], [7.626, 3.47, 23.969], [5.873, 1.077, 21.972], [5.872, 7.567, 23.546], [0.617, 5.1, 20.365], [7.16, 8.646, 18.669], [7.699, 10.299, 20.239], [4.122, 4.907, 22.438], [2.371, 9.046, 22.164], [10.035, 0.725, 18.009], [9.373, 1.072, 21.974], [9.458, 4.885, 18.346], [7.62, 6.273, 23.91], [0.295, 7.458, 19.438], [2.19, 6.434, 19.74], [7.807, 7.62, 20.203], [2.514, 8.092, 13.155], [4.122, 3.468, 23.971], [9.37, 1.092, 19.831], [2.27, 4.678, 16.134], [6.162, 1.233, 19.736], [6.171, 1.433, 14.081], [4.695, 8.883, 16.553], [0.117, 9.624, 15.952], [1.832, 1.622, 9.873], [6.675, 6.622, 18.063], [3.906, 7.735, 14.857], [5.404, 6.42, 14.308], [0.502, 2.374, 20.006], [0.744, 3.215, 16.696], [8.246, 2.828, 13.632], [1.264, 5.719, 12.894], [8.768, 8.631, 15.422], [2.258, 10.325, 13.257], [9.088, 9.727, 12.383], [4.613, 3.36, 13.551], [7.328, 4.24, 17.145], [7.009, 10.389, 12.574], [0.504, 9.161, 18.082], [2.48, 6.497, 15.684]]}, "structure_after_r2SCAN": {"cell_angstrom": [10.5, 10.5, 29.0], "elements": "O Si O Si O O Si Si O Si O Si O O O O Si O O O O Si Si O O O Si O O O O O Si O O O O Si O O O O Si O O Si Si Si O O O Si O O Si O O O O O O Si Si O O O O O Si Si Si Si O Hf O O Hf O O O Hf Hf O O O Hf O Hf O Hf O O Hf O O O O Hf O O O O O Hf Hf O O Hf Hf O O Hf Hf O Hf O O Hf O O O O O O O O Hf O Hf O Hf O O O O O O Hf O O O Hf Hf Hf O O O O O Lu O O O Lu O Lu Lu O Ba Ba Lu Lu O", "tags": "0011100001111100010101111001100101010111011010111111001101100000000000111122222221121211112122221211111121212222222221211112222111221212111121111111111111111111111", "positions_angstrom": [[10.264, 2.8, 5.299], [2.263, 7.018, 6.843], [0.398, 7.729, 11.577], [10.13, 9.108, 11.27], [7.07, 4.233, 14.213], [3.798, 2.827, 8.088], [10.419, 5.594, 7.339], [8.931, 3.667, 5.808], [3.517, 6.931, 5.84], [7.642, 5.705, 11.004], [3.409, 10.027, 9.805], [4.562, 3.604, 9.324], [10.044, 3.688, 13.5], [1.35, 3.319, 11.621], [2.628, 7.058, 8.424], [5.298, 7.05, 7.664], [6.586, 6.3, 8.256], [9.376, 8.92, 9.835], [7.691, 7.498, 8.321], [8.947, 6.404, 10.383], [1.378, 5.684, 6.66], [2.508, 2.355, 11.08], [6.976, 5.869, 13.991], [8.852, 2.431, 9.633], [0.98, 10.082, 11.024], [4.754, 1.205, 6.147], [3.985, 2.627, 6.484], [5.912, 9.94, 10.838], [4.019, 3.74, 16.432], [5.816, 10.239, 8.117], [1.142, 0.468, 5.929], [7.202, 6.332, 12.404], [9.658, 3.0, 8.369], [3.168, 1.382, 12.153], [2.437, 2.69, 5.935], [2.182, 3.778, 14.099], [10.167, 6.987, 8.115], [4.014, 2.436, 17.437], [4.278, 5.2, 9.154], [4.719, 7.902, 9.82], [7.506, 3.908, 5.021], [3.797, 3.282, 10.701], [4.996, 9.534, 9.618], [3.308, 9.922, 7.239], [7.424, 1.712, 11.673], [5.055, 7.336, 6.077], [1.855, -0.008, 9.664], [9.065, 7.485, 9.172], [6.56, 5.795, 9.801], [7.827, 4.12, 11.291], [8.114, 6.546, 14.881], [1.723, 6.959, 12.087], [1.452, 8.335, 6.335], [1.031, 9.946, 8.336], [3.661, 6.674, 9.594], [6.109, 3.041, 9.568], [5.306, 8.948, 5.853], [2.767, 6.481, 10.926], [4.219, 1.169, 16.458], [5.923, 6.235, 5.211], [10.247, 4.506, 8.521], [1.723, 9.815, 6.914], [6.281, 4.722, 5.783], [6.855, 5.044, 7.272], [4.933, 3.802, 5.855], [8.547, 2.899, 7.19], [9.44, 5.187, 6.117], [0.447, 2.175, 7.784], [0.943, 2.064, 6.214], [4.836, 10.209, 6.812], [0.994, 4.072, 13.019], [7.477, 2.756, 10.448], [0.526, 10.054, 20.087], [9.18, 6.019, 19.645], [0.542, 6.038, 23.692], [0.536, 8.48, 23.754], [9.291, 2.092, 23.331], [2.287, 6.087, 21.734], [4.037, 6.037, 23.691], [2.288, 0.839, 21.75], [2.287, 7.333, 23.323], [2.082, 0.878, 19.615], [1.867, 5.033, 17.951], [9.288, 8.812, 21.941], [2.585, 7.773, 18.457], [5.79, 2.092, 23.332], [4.049, 0.068, 19.908], [3.958, 9.176, 18.19], [8.929, 1.402, 15.076], [0.53, 3.607, 18.417], [5.785, 6.091, 21.733], [7.051, 9.353, 14.66], [0.541, 4.674, 22.216], [2.288, 3.557, 21.934], [7.539, 8.48, 23.756], [0.539, 3.236, 23.75], [6.046, 10.226, 17.903], [9.288, 7.335, 23.324], [4.276, 9.746, 14.041], [7.417, 4.854, 20.11], [8.758, 8.366, 17.317], [5.286, 2.521, 18.442], [7.77, 2.05, 19.194], [5.816, 6.103, 19.661], [4.038, 9.926, 22.232], [5.179, 8.018, 19.329], [9.291, 6.087, 21.737], [5.496, -0.074, 15.422], [7.54, 9.928, 22.234], [5.79, 3.562, 21.937], [7.54, 0.794, 23.709], [2.289, 2.089, 23.332], [0.538, 9.926, 22.233], [9.292, 3.558, 21.932], [7.542, 4.674, 22.213], [0.542, 0.792, 23.708], [4.037, 8.478, 23.752], [0.154, 1.007, 15.814], [4.04, 0.792, 23.707], [2.22, 10.279, 17.975], [3.982, 5.277, 19.986], [2.683, 2.434, 18.408], [1.395, 0.92, 14.346], [5.79, 8.816, 21.944], [7.542, 3.236, 23.747], [5.789, 0.843, 21.75], [5.788, 7.334, 23.323], [0.542, 4.865, 20.154], [7.101, 8.399, 18.355], [7.613, 10.078, 20.014], [4.038, 4.673, 22.215], [2.288, 8.812, 21.941], [9.99, 0.514, 17.809], [9.29, 0.838, 21.751], [9.398, 4.674, 18.125], [7.537, 6.039, 23.687], [0.224, 7.223, 19.264], [2.101, 6.215, 19.551], [7.73, 7.413, 19.926], [2.502, 7.968, 13.07], [4.038, 3.235, 23.748], [9.289, 0.861, 19.608], [2.242, 4.522, 15.969], [6.1, 0.99, 19.51], [6.233, 1.297, 14.084], [4.643, 8.68, 16.404], [0.218, 9.404, 15.796], [1.912, 1.597, 9.787], [6.578, 6.411, 17.822], [3.937, 7.563, 14.702], [5.41, 6.175, 14.255], [0.415, 2.154, 19.797], [0.734, 3.011, 16.506], [8.281, 2.654, 13.54], [1.118, 5.666, 12.789], [8.87, 8.475, 15.174], [2.416, 10.212, 13.12], [9.11, 9.588, 12.412], [4.654, 3.226, 13.509], [7.234, 3.994, 17.038], [6.987, 10.27, 12.585], [0.465, 8.929, 17.923], [2.503, 6.341, 15.551]]}, "run_times": ["melt and quench of 2 cells with the learned potential PET-MAD, 64 runs (163 atoms): 1,997 to 6,034 s each on 4 vCPUs (AMD EPYC, Intel Xeon).", "r²SCAN relaxation, 128 runs (163 atoms): 150 to 2,032 s each on 16 vCPUs (AMD EPYC, Intel Xeon).", "HSE06 single point, 4 runs (163 atoms): 460 to 1,134 s each on 16 vCPUs (AMD EPYC, Intel Xeon)."]}